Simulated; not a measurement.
{"formula": "Rb2GeTe2Se", "space_group": "C2/m", "property": "relaxed structure and formation energy", "method": {"name": "r²SCAN+rVV10", "program": "dft"}, "notes": ["The values with spin–orbit coupling rest on a further run, with no atom moved. All the others leave it out.", "The hull is built from a list of measured and predicted phases of these elements, in the same method. Most of those were relaxed by a learned potential and then loosely by DFT, which in a few left the potential's cell as it was.", "A label such as Rb1 counts that element's sites, in the structure's order.", "Our list of phases has no other structure of this formula, so none was compared.", "The gap in r²SCAN+rVV10 is typically 20 to 30% too narrow, by our tests."], "values": {"formation_energy_eV_per_atom": -0.84, "energy_above_hull_meV_per_atom": 15, "cohesive_energy_eV_per_atom": 3.08, "band_gap_eV": 1.25, "gap_is_direct": true, "least_direct_gap_eV": 1.25, "density_g_per_cm3": 4.15, "volume_Å3_per_atom": 38.49, "magnetic_order": "none", "formation_energy_with_spin_orbit_eV_per_atom": -0.838, "band_gap_with_spin_orbit_eV": 1.17, "least_direct_gap_with_spin_orbit_eV": 1.17, "dimensions_of_bonding": 3, "is_polar": false, "nearest_neighbours_Å": {"Ge–Se": 2.45, "Ge–Te": 2.52, "Rb–Te": 3.55}, "neighbours": {"Rb1": "5 Te (1 at 3.55, 1 at 3.62 and 3 at 3.71 Å) and 2 Se at 3.69 Å [distorted RbTe₅Se₂ pentagonal bipyramid]", "Rb2": "5 Te at 3.66 to 3.79 Å and 2 Se at 3.95 Å", "Ge": "2 Se at 2.45 Å and 2 Te at 2.52 Å [GeSe₂Te₂ tetrahedron, angles 95 to 119°]", "Te1": "1 Ge at 2.52 Å and 5 Rb at 3.55 to 3.73 Å", "Te2": "1 Ge at 2.52 Å and 5 Rb (1 at 3.70, 3 at 3.71 and 1 at 3.79 Å)", "Se": "2 Ge at 2.45 Å (85° apart) and 4 Rb (2 at 3.69 and 2 at 3.95 Å)"}, "shortest_distances_of_other_pairs_Å": {"Ge–Ge": 3.3}, "lowest_mixture_of_other_formulas": [{"formula": "Rb2GeSe3", "space_group": "C2/m", "share_of_atoms": 0.333, "formation_energy_eV_per_atom": -1.026, "structure_is_from": "the Materials Project"}, {"formula": "Rb3GeTe3", "space_group": "C2/c", "share_of_atoms": 0.311, "formation_energy_eV_per_atom": -0.963, "structure_is_by_analogy": true}, {"formula": "Rb2GeTe4", "space_group": "P2_1/c", "share_of_atoms": 0.311, "formation_energy_eV_per_atom": -0.678, "structure_is_by_analogy": true}, {"formula": "GeTe", "space_group": "R-3m", "share_of_atoms": 0.044, "formation_energy_eV_per_atom": -0.069, "structure_is_from": "Alexandria"}], "energy_above_that_mixture_meV_per_atom": 15}, "structure": {"cell": {"a": 14.641, "b": 7.351, "c": 10.602, "beta": 125.94}, "sites": [["Rb", "4i", 0.0882, 0, 0.3553], ["Rb", "4i", 0.287, 0, 0.1657], ["Ge", "4i", 0.3868, 0, 0.8178], ["Te", "4i", 0.1938, 0, 0.7615], ["Te", "4i", 0.4009, 0, 0.5917], ["Se", "4g", 0, 0.2542, 0]], "relaxed_in": "r²SCAN+rVV10", "before_relaxation": {"source": "a calculated one from the Open Quantum Materials Database", "space_group": "P-1", "cell": {"a": 7.535, "b": 8.269, "c": 9.471, "alpha": 76.18, "beta": 72.45, "gamma": 67.51}, "sites": [["Rb", "2i", 0.1181, 0.1917, 0.1215], ["Rb", "2i", 0.3404, 0.5605, 0.3206], ["Ge", "2i", 0.3715, 0.0505, 0.6714], ["Te", "2i", 0.1718, 0.3707, 0.7165], ["Te", "2i", 0.3693, 0.8115, 0.9002], ["Se", "2i", 0.2898, 0.9696, 0.4688]]}}, "notes_on_the_results": {"notes": ["DFT reaches this structure both by itself and after a learned potential has taken the relaxation's first steps. No distortion of lower symmetry was looked for, except any that an order of spins or orbitals brings, so the crystal may be unstable against one.", "The crystal's relaxation began in space group P-1 with 12 atoms in the primitive cell, and ended within 0.03 Å of the higher symmetry of space group C2/m.", "Through its 2 Te and 2 Se, Ge shares an edge with 1 Ge. That count leaves out Rb.", "The formation energy is relative to bcc Rb, diamond Ge, trigonal Te and trigonal Se.", "No moments survive from a start with parallel spins.", "The band gap is direct, at the zone-boundary point k = (1, 0, −0.5). Here k is in the reciprocal axes of the conventional cell."], "on_the_method": {"known_error": "On compounds with a large volume per atom in our tests, it missed measured formation enthalpies by 0.06 eV per atom and volumes by 1.7% on average. Its competing phases and elements may have used any of our builds. Put on one zero, their energies agreed within 0.13 meV per atom in nine of ten, but about one magnetic run in fifty ended in another state."}}, "run_times": {"relaxation_and_ground_state": ["The learned potential PET-MAD, first guess at the structure, which DFT may not use (12 atoms): 17 s on 4 vCPUs (AMD EPYC).", "r²SCAN+rVV10 single point, 2 runs (12 atoms, 3×3×3 k-mesh, spin-polarised): 10 to 16 s each on 16 vCPUs (Intel Xeon).", "r²SCAN+rVV10 single point (12 atoms, 18 k-points): 12 s on 4 vCPUs (Intel Xeon).", "r²SCAN+rVV10 relaxation, 7 runs (12 atoms): from 6 s (3×3×3 k-mesh, 2 steps) to 24 s (3×3×3 k-mesh, 12 steps) on 16 vCPUs, summing to 99 s.", "r²SCAN+rVV10 single point with band energies, 2 runs (12 atoms, 3×3×3 k-mesh): 12 s (bands at 24 k-points) and 19 s (bands at 93 k-points) on 16 vCPUs (Intel Xeon).", "r²SCAN+rVV10+SOC single point with band energies (12 atoms, 18 k-points, bands at 13 k-points): 24 s on 16 vCPUs (Intel Xeon).", "Together these used 50 vCPU-minutes."]}}